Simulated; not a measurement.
{"formula": "BaAgInF6", "space_group": "P312", "property": "orbital make-up of the electronic states", "method": {"name": "r²SCAN, with Löwdin's projections of the states", "program": "our DFT code", "known_error": "In our tests on 61 crystals, our DFT code and VASP agreed within 0.05 eV on a centre and 1 point on a share nine times in ten, but another choice of orbitals often changes a share by 10 to 60% of itself, and typically moves a centre by 0.1 eV, or by 0.3 for an early metal's d and 0.7 for a metal's p."}, "notes": ["Our DFT code projects the states on free atoms' orbitals, made orthogonal by Löwdin's method, and our own script averages over energy, so counts and shares are approximate.", "A shell's centre is the mean energy of the middle 80% of its filled states, over all its element's atoms, and its marks are the means around their 10% and 90% points. Its count includes its share of the bonds, so a formally empty shell has one too.", "What a shell has below the lowest energy that is counted, as in the 2s bands of N, O and F, is left out, so its count can be short.", "Energies are from the valence-band top, and states are counted down to −12 eV, or −17 for Ba 5p and In 5s. A shell may have gaps between its marks, so its centre is a mean and needn't be a level. Weight in a distant band can pull a mark far out, and the centre too.", "The shares of the highest filled and the lowest empty state are means over any states that are degenerate with them. Those within 0.3 eV can differ, since a flatter band nearby can outweigh that state.", "The empty d shell of Ba is projected on for the shares, and not for the counts.", "The d shell of Ba is wide enough to take in part of the neighbours' states, so its weight in the filled states can be too high.", "These states are calculated without spin–orbit coupling, which would split Ba 5p and In 5p.", "The remaining notes are on the crystal's structure and ground state.", "r²SCAN puts Cu's and Ag's filled d levels too high, so such a compound's gap is typically 1 to 2 eV too narrow, and can close."], "caution": "Some of these results are doubtful; see the notes after them.", "structure": {"cell": {"a": 5.957, "c": 5.416}, "sites": [["Ag", "1a", 0, 0, 0], ["Ba", "1d", "1/3", "2/3", 0.5], ["In", "1e", "2/3", "1/3", 0], ["F", "6l", 0.3793, 0.0431, 0.7828]], "relaxed_in": "r²SCAN", "starting_structure": "a calculated one from the Alexandria database"}, "values": {"filled_shells": {"Ag 4d": {"electrons_per_atom": 10.0, "centre_eV": -0.59, "lower_mark_eV": -2.3, "upper_mark_eV": 0.0}, "Ba 5p": {"electrons_per_atom": 5.9, "centre_eV": -10.79, "lower_mark_eV": -10.9, "upper_mark_eV": -9.7}, "In 5s": {"electrons_per_atom": 0.4, "centre_eV": -6.05, "lower_mark_eV": -6.1, "upper_mark_eV": -6.0}, "In 5p": {"electrons_per_atom": 0.5, "centre_eV": -4.6, "lower_mark_eV": -4.8, "upper_mark_eV": -3.7}, "F 2p": {"electrons_per_atom": 5.7, "centre_eV": -3.57, "lower_mark_eV": -4.9, "upper_mark_eV": -2.8}}, "shares_within_0.3_eV_of_the_valence_band_top_percent": {"Ag 4d": 81, "F 2p": 17, "the rest": 1}, "shares_within_0.3_eV_of_the_conduction_band_bottom_percent": {"In 5s": 16, "F 2p": 8, "In 5p": 1, "the rest": 75}, "shares_of_the_highest_filled_state_percent": {"Ag 4d": 80, "F 2p": 19, "the rest": 1}, "shares_of_the_lowest_empty_state_percent": {"In 5s": 15, "F 2p": 6, "the rest": 79}}, "ground_state": {"method": "r²SCAN", "program": "our DFT code", "energy_above_hull_meV_per_atom": 64, "magnetic_order": "none"}, "notes_on_the_results": {"notes": ["The highest energy at which Ba 5p holds most of the states is −10.72 eV, and the next band begins 4.50 eV above that.", "The rest of the states lies in shells that aren't named, such as most elements' outer s, or in no orbital, as between the atoms. At the conduction-band bottom it is so large that the named shells are a poor description. Most metals' empty p shells aren't projected on, so their neighbours' counts and shares take in part of that weight."]}, "run_times": {"this_property": ["Our DFT code, r²SCAN single point with density of states, 2 runs (9 atoms, 5×5×5 k-mesh, 1,210-point k-mesh for the density of states): 13 to 16 s each on 16 vCPUs (AMD EPYC).", "Of these, the runs added for the analysis of the shells (methods run: r²SCAN) used 4.3 vCPU-minutes.", "Of these, the runs added for the analysis of the band edges (methods run: r²SCAN) used 3.5 vCPU-minutes.", "A calculation may also rest on runs that weren't added for it."]}}